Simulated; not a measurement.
{"formula": "HgH2SCl2", "space_group": "Cmc2_1", "property": "electric field gradients and quadrupole couplings", "method": {"name": "r²SCAN+rVV10", "program": "dft", "known_error": "These runs use's own PAW data, which differ from the ground state's."}, "notes": ["The gradients are for atoms at rest. Vzz is the tensor's principal value of largest size. A coupling is the size of eQVzz/h, for the isotope's tabulated quadrupole moment Q (Stone, IAEA, INDC(NDS)-0833, 2021).", "Spin–orbit coupling is left out, which can move the gradients at and beside Hg. In our tests it moved some heavy elements' by next to nothing, and Bi's in Bi₂Se₃ by over half.", "We haven't compared a gradient at Hg with measurement, so the known error doesn't cover it.", "Our tests had no ²H.", "The remaining notes are on the crystal's structure and ground state.", "The gap in r²SCAN+rVV10 is typically 20 to 30% too narrow, by our tests."], "caution": "Some of these results are doubtful; see the notes after them.", "structure": {"cell": {"a": 10.052, "b": 7.143, "c": 6.286}, "sites": [["Hg", "4a", 0, 0.1508, 0], ["H", "8b", 0.098, 0.298, 0.4187], ["S", "4a", 0, 0.3801, 0.3014], ["Cl", "8b", 0.171, 0.1133, 0.7004]], "relaxed_in": "r²SCAN+rVV10", "starting_structure": "a calculated one from the Alexandria database"}, "values": {"sites": {"Hg": {"Vzz_1e21_V_per_m2": -23.4, "asymmetry": 0.9, "Vzz_axis": "at 19° to its shortest bond (to S)", "isotope": "201Hg", "quadrupole_coupling_size_MHz": 219, "highest_NQR_line_MHz": 123}, "H": {"Vzz_1e21_V_per_m2": 1.67, "asymmetry": 0.05, "isotope": "2H", "quadrupole_coupling_size_MHz": 0.116, "highest_NQR_line_MHz": 0.088}, "S": {"Vzz_1e21_V_per_m2": -10.4, "asymmetry": 0.87, "isotope": "33S", "quadrupole_coupling_size_MHz": 17.4, "highest_NQR_line_MHz": 9.73}, "Cl": {"Vzz_1e21_V_per_m2": 9.81, "asymmetry": 0.76, "isotope": "35Cl", "quadrupole_coupling_size_MHz": 19.4, "highest_NQR_line_MHz": 10.6}}}, "ground_state": {"method": "r²SCAN+rVV10", "program": "dft", "energy_above_hull_meV_per_atom": 28, "magnetic_order": "none"}, "notes_on_the_results": {"notes": ["Where the asymmetry is near 1, Vzz's sign and axis say little."]}, "run_times": {"this_property": ["r²SCAN+rVV10 single point with electric field gradients (12 atoms, 180 k-points): 48 s on 4 vCPUs (Intel Xeon)."]}}